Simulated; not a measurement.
{"formula": "Al5Si", "space_group": "P-62m", "property": "orbital make-up of the electronic states", "method": {"name": "r²SCAN, with Löwdin's projections of the states", "program": "our DFT code", "known_error": "In our tests on 61 crystals, our DFT code and VASP agreed within 0.05 eV on a centre and 1 point on a share nine times in ten, but another choice of orbitals often changes a share by 10 to 60% of itself, and typically moves a centre by 0.1 eV, or by 0.3 for an early metal's d and 0.7 for a metal's p."}, "notes": ["Our DFT code projects the states on free atoms' orbitals, made orthogonal by Löwdin's method, and our own script averages over energy, so counts and shares are approximate.", "A shell's centre is the mean energy of the middle 80% of its filled states, over all its element's atoms, and its marks are the means around their 10% and 90% points. Its count includes its share of the bonds, so a formally empty shell has one too.", "Energies are from the Fermi level, and states are counted down to −17 eV. A shell may have gaps between its marks, so its centre is a mean and needn't be a level. Weight in a distant band can pull a mark far out, and the centre too.", "Densities of states are of both spins, and are converged to about 5%, except beside narrow peaks and in dips. Those at the Fermi level are averaged over about 0.1 eV, so beside a steep edge they take in its tail.", "The rest of the states lies in shells that aren't named, such as most elements' outer s, or in no orbital, as between the atoms."], "values": {"filled_shells": {"Al 3p": {"electrons_per_atom": 2.0, "centre_eV": -4.82, "lower_mark_eV": -10.0, "upper_mark_eV": -0.9}, "Si 3p": {"electrons_per_atom": 2.6, "centre_eV": -4.44, "lower_mark_eV": -8.5, "upper_mark_eV": -0.8}}, "states_at_the_fermi_level_per_eV_per_atom": 0.39, "mean_states_per_eV_per_atom_in_ranges_from_the_fermi_level": {"−1.5 to 0 eV": 0.37, "−0.3 to 0 eV": 0.39, "0 to 0.3 eV": 0.39, "0 to 1.5 eV": 0.4}, "shares_at_the_fermi_level_percent": {"Al 3p": 51, "Si 3p": 15, "the rest": 35}, "states_at_the_fermi_level_per_eV_per_atom_of_its_element": {"Al 3p": 0.24, "Si 3p": 0.34}}, "structure": {"cell": {"a": 4.833, "c": 4.624}, "sites": [["Al", "2c", "1/3", "2/3", 0], ["Al", "3g", 0.3303, 0, 0.5], ["Si", "1a", 0, 0, 0]], "relaxed_in": "r²SCAN", "starting_structure": "a calculated one from the Alexandria database"}, "ground_state": {"method": "r²SCAN", "program": "our DFT code", "energy_above_hull_meV_per_atom": 131, "magnetic_order": "none"}, "notes_on_the_results": {"notes": ["Within 1.5 eV of the Fermi level the density of states, per eV and atom and averaged over about 0.1 eV, is highest (0.42) at the upper end of that range. Within 1.5 eV of the Fermi level it is lowest (0.33) at −0.55 eV."]}, "run_times": {"this_property": ["Our DFT code, r²SCAN single point with density of states (6 atoms, 648 k-points, 3,584-point k-mesh for the density of states): 19 s on 4 vCPUs (AMD EPYC)."]}}